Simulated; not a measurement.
{"formula": "Pb(PF6)2", "space_group": "P-4m2", "property": "band gap", "method": {"name": "HSE06, without phonons or spin–orbit coupling, but for the values that name the coupling", "program": "dft", "known_error": "In our tests on ten halides of Tl or Pb, HSE06 without spin–orbit coupling missed the measured gap by 0.3 eV on average, either way."}, "notes": ["The change that spin–orbit coupling makes to the gap is from HSE06 made self-consistent with it.", "In our tests on five halides of Tl or Pb, HSE06's gap with the coupling was 0.4 to 1.0 eV narrower than the measured one."], "values": {"band_gap_eV": 8.1, "gap_type": "indirect", "valence_top_at": "A", "conduction_bottom_at": "X", "least_direct_gap_eV": 8.26, "least_direct_gap_at": "M", "band_gap_with_spin_orbit_eV": 6.85, "least_direct_gap_with_spin_orbit_eV": 6.89}, "structure": {"cell": {"a": 5.4, "c": 7.199}, "sites": [["Pb", "1a", 0, 0, 0], ["P", "2g", 0, 0.5, 0.2695], ["F", "2g", 0, 0.5, 0.0336], ["F", "2g", 0, 0.5, 0.4855], ["F", "8l", 0.2105, 0.287, 0.2571]], "relaxed_in": "r²SCAN+rVV10", "starting_structure": "a calculated one, made by putting other elements into a structure from the Materials Project or the Crystallography Open Database and relaxing it with the learned potential PET-OMat"}, "ground_state": {"method": "r²SCAN+rVV10", "program": "dft", "energy_above_hull_meV_per_atom": 30, "band_gap_eV": 7.12, "band_gap_with_spin_orbit_eV": 5.85, "magnetic_order": "none"}, "run_times": {"this_property": ["HSE06 single point (15 atoms, 32 k-points): 6 s on 16 vCPUs (AMD EPYC).", "HSE06 single point with band energies (15 atoms, 3×3×3 k-mesh, bands at 4 k-points): 7 s on 16 vCPUs (AMD EPYC).", "HSE06+SOC single point with band energies (15 atoms, 3×3×3 k-mesh, bands at 4 k-points): 46 s on 16 vCPUs (AMD EPYC).", "Together these used 16 vCPU-minutes."]}}